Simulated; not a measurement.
{"formula": "Hf3Zr2", "space_group": "Cmcm", "property": "electric field gradients and quadrupole couplings", "method": {"name": "r²SCAN", "program": "dft", "known_error": "In our tests on 74 crystals, 83 quadrupole couplings of various elements lay typically 10% from the measured ones, and within 25% four times in five, though small ones can be far off."}, "notes": ["The gradients are for atoms at rest. Vzz is the tensor's principal value of largest size. A coupling is the size of eQVzz/h, for the isotope's tabulated quadrupole moment Q (Stone, IAEA, INDC(NDS)-0833, 2021). A site's number counts its element's sites in the structure's order.", "Spin–orbit coupling is left out, which can move the gradients at and beside Hf. In our tests it moved some heavy elements' by next to nothing, and Bi's in Bi₂Se₃ by over half."], "caution": "Some of these results are doubtful; see the notes after them.", "structure": {"cell": {"a": 16.109, "b": 5.57, "c": 5.085}, "sites": [["Hf", "4c", 0, 0.1654, 0.25], ["Hf", "8g", 0.2013, 0.165, 0.25], ["Zr", "8g", 0.1004, 0.6696, 0.25]], "relaxed_in": "r²SCAN", "starting_structure": "a calculated one from the Alexandria database"}, "values": {"sites": {"Hf1": {"Vzz_1e21_V_per_m2": 8.59, "asymmetry": 0.21, "Vzz_axis": "along c", "isotope": "177Hf", "quadrupole_coupling_size_MHz": 700, "highest_NQR_line_MHz": 149}, "Hf2": {"Vzz_1e21_V_per_m2": 8.52, "asymmetry": 0.23, "Vzz_axis": "along c", "isotope": "177Hf", "quadrupole_coupling_size_MHz": 694, "highest_NQR_line_MHz": 148}, "Zr": {"Vzz_1e21_V_per_m2": 5.05, "asymmetry": 0.09, "isotope": "91Zr", "quadrupole_coupling_size_MHz": 21.5, "highest_NQR_line_MHz": 6.44}}}, "ground_state": {"method": "r²SCAN", "program": "dft", "energy_above_hull_meV_per_atom": 26, "magnetic_order": "none"}, "notes_on_the_results": {"notes": ["At Zr, a coarser mesh of k-points may change the gradient by up to a quarter, or by 0.04 × 10²¹ V/m² where it is small."]}, "run_times": {"this_property": ["r²SCAN single point with electric field gradients, 2 runs (10 atoms): 21 s (864 k-points) and 36 s (1,650 k-points) on 16 vCPUs (AMD EPYC)."]}}